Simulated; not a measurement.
{"formula": "Ba3SrTa2O9", "space_group": "P6_3/mmc", "property": "barrier to an ion's migration", "of": {"ion": "O", "charge": -2, "mechanism": "interstitial", "path": "the easiest"}, "method": {"name": "a search for hops in the learned potential PET-MAD, which gave no path to be calculated in r²SCAN", "program": "UPET 0.3.1 and ASE 3.30", "known_error": "For insulators' own interstitials we have compared only four barriers with measurements, and plain r²SCAN was 0.2 to 0.4 eV too low for F in three fluorites, and 0.06 for Ag in AgBr."}, "notes": ["Within one search, any second potential only recalculates the energies, with no atom moved, and its figures aren't given here.", "The values leave out spin–orbit coupling.", "The remaining notes are on the crystal's structure and ground state.", "A real form can lie above another if it is made at high pressure or temperature. DFT can also misrank two forms, as r²SCAN puts rutile above anatase, and hcp Co above bcc.", "In a wide-gap oxide of Ti, V, Nb, Ta, Mo or W, the gap in r²SCAN is typically 0 to 15% below the measured edge of absorption, by our tests."], "structure": {"cell": {"a": 6.025, "c": 15.852}, "sites": [["Ba", "2b", 0, 0, 0.25], ["Ba", "4f", "1/3", "2/3", 0.1237], ["Sr", "2a", 0, 0, 0], ["Ta", "4f", "1/3", "2/3", 0.6564], ["O", "6h", 0.5178, 0.0356, 0.25], ["O", "12k", 0.1731, 0.3462, 0.6021]], "relaxed_in": "r²SCAN", "starting_structure": "a calculated one from the Materials Project"}, "values": {"barrier_eV": null}, "ground_state": {"method": "r²SCAN", "program": "dft", "energy_above_hull_meV_per_atom": 15, "magnetic_order": "none"}, "notes_on_the_results": {"notes": ["No barrier is given, since in the learned potential PET-MAD the atoms round the interstitial rearrange too far for it to be followed from site to site, which can be a sign that the crystal itself is unstable. That rests on structures that the potential relaxed and DFT didn't.", "The remaining notes are on the crystal's structure and ground state.", "The crystal lies 15 meV per atom above another structure of this formula, a measured one (COD 2020162) in space group P6_3/m."]}, "run_times": {"this_property": ["The learned potential PET-MAD, relaxations and nudged elastic bands for an interstitial's hops, unfinished (91 atoms): 2.1 min on 16 vCPUs (AMD EPYC)."]}}